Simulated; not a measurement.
{"formula": "V12Al3Sb", "space_group": "Pmmm", "property": "a calculation that gave no result", "of": {"calculation": "magnetocrystalline anisotropy", "settings": {"functional": "r2SCAN", "self-consistent": false}}, "method": {"name": "magnetocrystalline anisotropy, for the crystal as relaxed in r²SCAN", "program": "dft"}, "notes": ["The remaining notes are on the crystal's structure and ground state.", "r²SCAN can give a metal moments that are too large, or that the real one lacks, and can choose the wrong order."], "caution": "The crystal's structure or ground state is in some doubt; see the notes after the results.", "structure": {"cell": {"a": 4.859, "b": 4.823, "c": 9.643}, "sites": [["V", "2i", 0.253, 0, 0], ["V", "2j", 0.2353, 0, 0.5], ["V", "2r", 0, 0.5, 0.1201], ["V", "2r", 0, 0.5, 0.3689], ["V", "4v", 0.5, 0.2441, 0.2438], ["Al", "1f", 0.5, 0.5, 0], ["Al", "2q", 0, 0, 0.2493], ["Sb", "1h", 0.5, 0.5, 0.5]], "relaxed_in": "r²SCAN", "starting_structure": "a calculated one from the Alexandria database"}, "ground_state": {"method": "r²SCAN", "program": "dft", "energy_above_hull_meV_per_atom": 84, "magnetic_order": "ferrimagnetic", "kind_of_order_is_decided_in_this_method": false}, "notes_on_the_results": {"notes": ["The anisotropy is not settled, since the spins' response to spin–orbit coupling comes out unstable. An unstable response may be the method's fault, or the calculated collinear order may be no minimum.", "The remaining notes are on the crystal's structure and ground state.", "The magnetic order is undecided, since the lowest states are too close to rank with confidence.", "In its magnetic order, a distortion strains the crystal by up to 0.9% and shifts atoms by up to 0.06 Å, which is averaged out in the structure that is given."]}, "run_times": {"this_calculation": ["r²SCAN single point with force-theorem magnetic anisotropy, stopped by an error, 3 runs (16 atoms, 160 k-points, spin-polarised): 3.4 to 8.3 min each on 16 vCPUs (Intel Xeon), summing to 15 min."]}}